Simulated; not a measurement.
{"step": "AlH(CH3)2* → Al(CH3)2* + H*", "covered_by": "Co*, 16 in the cell, or 17.6 a nm²", "face": "CoAl(110)", "about": "Part of a network of reactions for the thermal atomic layer deposition of CoAl on itself. The slab was cut from the crystal at rev-vdW-DF2's lattice (a = 2.839 Å), and is 6.2 Å thick, with its lowest 50% of atoms held and Al and Co outermost. It's the face that NiAl and RhAl have lowest in rev-vdW-DF2, and its surface energy is 5% above that of CoAl's own lowest, (210), at the middle of the film's range of chemical potentials. In rev-vdW-DF2's tests of this slab with Cl, CO and an adatom, a finer k-mesh than the energies' moved an energy of adsorption by up to 0.02 eV (0.8%), a wider cell (where the site was the same) by 0.006 eV (0.3%), and more held layers by 0.04 eV (1.9%), where the percentages are of those energies' mean size. The clean slab has no moment in rev-vdW-DF2, but r²SCAN+rVV10 has a magnetic state that is 41 meV an atom lower, which isn't used.", "method": "Plane-wave PAW DFT in our DFT code. rev-vdW-DF2 made the structures and vibrations, from starts that learned potentials proposed, and r²SCAN+rVV10, optB88-vdW and RPBE are single points on those structures. optB88-vdW is close kin to rev-vdW-DF2, so their agreement shows little. RPBE has no dispersion, so it binds large fragments too weakly, to the slab and to each other. A star marks what is adsorbed. Energies are electronic, with no zero-point energy unless they say so. PET-MAD ran with D3 dispersion. The slab is Al32Co32, with its lowest 32 atoms held, in a cell of 0.91 nm² by 25 Å, with a dipole correction. Its k-mesh is 2×2 shifted for structures and 3×3 shifted for energies, which are extrapolated from a Gaussian smearing of 0.2 eV. Each energy had a search for lower electronic states. rev-vdW-DF2's also tested for a magnet, and the other methods have spin only where it found one. In a bond or a structure the slab's atoms are marked (s) and the layer's (l), and z is from the slab's highest atom under the layer alone. Atoms count as bonded within 1.22 times the sum of their covalent radii plus 0.1 Å, and hollows of different stacking aren't told apart. Wavenumbers are with the slab held still, so by the reduced mass the stretch of a bond to one of its atoms is too low, by up to about half where that atom is much the lighter. The layer is held still too, so the stretch of a heavy atom's bond to one of its light atoms can be several times too low. The layer serves as the surface. Its atoms stay near their places in the lowest arrangement found in which all touch the slab, and none of the slab's moves by over about 1.8 Å. Each energy is taken against that layer alone. Whatever the equation names is added to the whole layer. Whether such a layer would form, or last at a process's temperature, isn't tested here. Each reactant and product is at its lowest found, in a cell of its own with the whole layer.", "the_layer_alone_in_rev-vdW-DF2": {"copies_by_their_bonds": {"Co to 2 Al and 2 Co": 16}, "contacts_of_bonding_length_between_copies": {"Co–Co": 32}}, "search": "The learned potential PET-MAD began 18 scans and 40 guesses with the bonds half made, and refined the lowest. DFT tried 4 of its lowest paths, and a lower one may exist. Moves between sites are taken to be faster than the step.", "known_errors": ["Against 15 barriers of small molecules on Ru, Rh, Ir and NiAl, derived from measurements (three are those of functionals that match molecular beams, one of them RPBE), the mean absolute error was 0.41 eV (46% of the mean size) in rev-vdW-DF2, 0.50 (55%) in r²SCAN+rVV10, 0.35 (39%) in optB88-vdW and 0.16 (18%) in RPBE. On average rev-vdW-DF2 put the 7 from the gas 0.56 eV (77%) too low, the 5 splittings on the surface 0.29 eV (31%) too low and the 3 recombinations 0.28 eV (22%) too high. In rev-vdW-DF2, 29 differences between them of over 0.2 eV (0.87 on average) were 58% off, and 86% had the right sign. So rev-vdW-DF2 missed our pass mark (0.2 eV and 25%, with differences under 50% off and 85% right in sign). RPBE met it. Trends between faces are barely tested. No measured case had a halogen, a precursor or a large ligand, or was on Mo or a silicide.", "In all 26 whole reactions that were checked against tabulated enthalpies (of metal halides, carbonyls and RuO₄), all four methods put the way from the gaseous precursor to the film too far uphill, by a mean 1.6 to 1.9 eV a molecule (47% to 57% of the mean size). Their spread doesn't show this error, and how it's shared among the steps is unknown.", "That check is of clean faces. Among spectators only two values were checked, water's binding among O on Ru and CO's barrier to burning among O on Rh (with 0.44 of a layer, against the measured 0.5), and the mean absolute error was 0.18 eV (20% of the mean size) in rev-vdW-DF2, 0.33 (37%) in r²SCAN+rVV10, 0.18 (21%) in optB88-vdW and 0.27 (30%) in RPBE. These are too few for a pass.", "A lower arrangement may exist. A fragment that is no step's reactant has seldom had such a start.", "Of 161 random states and tops on covered faces, a search twice as long from another seed found one lower by over 0.1 eV for 29 (18%), by 1.12 eV at most, and only a higher one for 25. It found one for 1 of the 2 that had none.", "In 14 random cases with no spin in the narrower cells, VASP's r²SCAN+rVV10 gave the saddles' heights over their two ends within 0.008 eV of this program's on average (1.0% of their mean size), and 0.04 eV at worst."], "outcome": "On the lowest proposed path DFT found no saddle, and its start relaxed straight to the products. The top is no stationary point: DFT relaxed it with its reacting coordinates held where PET-MAD's path was highest, and with springs on any other bond within the adsorbate that was about to part. Its distances from the slab were held too, as a first relaxation slid away from that point or was otherwise unsound.", "top_above_the_free_molecule_eV": {"covered": {"optB88-vdW": -1.49, "RPBE": -0.15, "signs": "agree"}, "clean": {"rev-vdW-DF2": -2.53, "r²SCAN+rVV10": -2.82, "optB88-vdW": -2.44, "RPBE": -1.8}}, "in_rev-vdW-DF2": {"apart": {"H*": "H to 3 Co"}, "along_the_path": {"top": {"eV_against_the_top_on_the_structures_mesh": 0.0, "parting_Al1–H10_Å": 2.48, "bonded": "Al to 4 Co; C to 1 Co (×2); H to 2 Co"}, "after": {"eV_against_the_top_on_the_structures_mesh": -1.38, "parting_Al1–H10_Å": 2.99, "bonded": "Al to 4 Co; C to 3 Co; H to 3 Co"}}, "at_the_top": {"bonds_to_the_slab_Å": {"Al1–Co(l)": [2.26, 2.31, 2.42, 2.64], "C2–Co(l)": [2.06], "C6–Co(l)": [2.14], "H10–Co(l)": [1.6, 1.82]}, "own_bonds_Å": {"Al1–C2": 2.13, "Al1–H5": 2.01, "Al1–C6": 2.01}, "bader_charge_e": 0.39, "bader_charges_e": {"Al1": 1.92, "C2": -0.53, "C6": -0.78}, "work_function_eV": {"the_layer_alone": 5.24, "with_it": 4.24}, "moment_of_the_cell_μB": {"the_layer_alone": 33.8, "with_it": 31.52}, "wavenumbers_cm-1": "208i 60i 126 139 190 231 240 268 286 292 464 485 556 605 629 644 675 1220 1240 1250 1344 1377 1399 1441 2504 2605 2859 2929 2966 2999", "structure_Å": "Al1 0.00 0.00 3.44; C2 -1.57 1.26 4.13; H3 -2.65 1.05 4.25; H4 -1.35 2.28 4.49; H5 -1.17 0.61 4.96; C6 1.75 0.71 4.11; H7 2.52 -0.05 4.33; H8 2.33 1.64 3.77; H9 1.37 1.07 5.10; H10 -1.72 -1.74 3.07; Co(l) 1.95 -1.09 2.03; Co(l) -1.36 1.28 2.08; Co(l) -0.67 -1.50 1.89; Co(l) 1.44 1.44 2.12; Co(l) -3.05 -1.15 1.98"}}, "notes": ["AlH(CH3)2* has no energy on this layer, as no state was found in which both stay whole.", "Al(CH3)2* has no energy on this layer, as no state was found in which both stay whole.", "Past the top further bonds part, to give Al(CH3)* + CH3* + H*, so the path doesn't end at the equation's products."], "doubts": ["Some of these results are doubtful; see the notes after them."], "notes_on_the_results": {"doubts": ["H* has a moment, but r²SCAN+rVV10 would make the whole slab a magnet. So that method ran without spin, and its energy includes rev-vdW-DF2's change with spin, of -4.93 eV.", "H* has a moment in RPBE that differs from rev-vdW-DF2's by over 2 μB, so that energy may include the slab's own magnetism.", "The top has a moment, but r²SCAN+rVV10 would make the whole slab a magnet. So that method ran without spin, and its energy includes rev-vdW-DF2's change with spin, of -4.06 eV.", "The top has a moment in RPBE that differs from rev-vdW-DF2's by over 2 μB, so that energy may include the slab's own magnetism.", "The layer alone has a moment, but r²SCAN+rVV10 would make the whole slab a magnet. So that method ran without spin, and its energy includes rev-vdW-DF2's change with spin, of -5.00 eV.", "The layer alone has a moment in RPBE that differs from rev-vdW-DF2's by over 2 μB, so that energy may include the slab's own magnetism."]}, "run_times": ["a search for a fragment's layers with the learned potential PET-MAD (85 atoms): 2,120 s on 16 vCPUs (AMD EPYC).", "anneals by molecular dynamics, and relaxations with a learned potential, and not DFT (80 atoms): 112 s on one shared H100.", "relaxations with a learned potential, and not DFT (80 atoms): 1 s on one shared H100.", "rev-vdW-DF2 relaxation of a slab in our DFT code, 5 runs (80 atoms): 163 to 210 s each on 16 vCPUs (AMD EPYC, Intel Xeon).", "rev-vdW-DF2 single point on a slab in our DFT code, with a search for lower electronic states, 6 runs (80 to 90 atoms): 45 to 552 s each on 16 vCPUs (AMD EPYC, Intel Xeon).", "a search for a fragment's poses with the learned potential PET-MAD (90 atoms): 1,894 s on 16 vCPUs (Intel Xeon).", "a search for a step's saddles with the learned potential PET-MAD (90 atoms): 797 s on 16 vCPUs (Intel Xeon).", "rev-vdW-DF2 search for a saddle and its ends in our DFT code, with the learned potential PET-MAD choosing the steps, 2 runs (90 atoms): 5,793 to 8,050 s each on 16 vCPUs (AMD EPYC, Intel Xeon).", "r²SCAN+rVV10 single point on a slab in our DFT code, with a search for lower electronic states, 2 runs (80 to 90 atoms): 182 to 191 s each on 16 vCPUs (Intel Xeon).", "optB88-vdW single point on a slab in our DFT code, with a search for lower electronic states, 2 runs (80 to 90 atoms): 712 to 844 s each on 16 vCPUs (Intel Xeon).", "RPBE single point on a slab in our DFT code, with a search for lower electronic states, 2 runs (80 to 90 atoms): 169 to 393 s each on 16 vCPUs (AMD EPYC, Intel Xeon).", "rev-vdW-DF2 relaxation of a held top in our DFT code, with the learned potential PET-MAD choosing the steps, 2 runs (90 atoms): 830 to 843 s each on 16 vCPUs (Intel Xeon).", "rev-vdW-DF2 force constants of an adsorbate by finite differences in our DFT code, 2 runs (90 atoms): 1,291 to 2,064 s each on 16 vCPUs (Intel Xeon)."]}